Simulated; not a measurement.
{"title": "PH* → P* + H*, bridging neighbouring atoms of two dimers in one row (Ge and Ge) on Si(001)-2×1, with its top layer of Ge", "sort": "decomposition of an adsorbed fragment", "process": "epitaxy on Si from the vapour, or its doping, pretreatment or contamination", "equation": "PH* → P* + H*", "surface": "Si(001)-2×1, with its top layer of Ge: rows of dimers, eight to a cell. It is clean but for the reacting site. The site is neighbouring atoms of two dimers in one row (Ge and Ge), which the group bridges. In the equation, * marks a group on the surface.", "series": [{"series": "decomposition of an adsorbed fragment, as the reaction changes (crystal: Si; face: (001)-2×1; cover of the other sites: none; top layers: with its top layer of Ge; bridging neighbouring atoms of two dimers in one row (Ge and Ge))", "what_changes": "the reaction", "here": "PH* → P* + H*"}, {"series": "decomposition of an adsorbed fragment, as the site changes (reaction: PH* → P* + H*; crystal: Si; face: (001)-2×1; cover of the other sites: none; top layers: with its top layer of Ge)", "what_changes": "the site", "here": "bridging neighbouring atoms of two dimers in one row (Ge and Ge)"}, {"series": "decomposition of an adsorbed fragment, as the top layers change (reaction: PH* → P* + H*; crystal: Si; face: (001)-2×1; cover of the other sites: none; site: neighbouring atoms of two dimers in one row, bridged)", "what_changes": "the top layers", "here": "with its top layer of Ge, bridging neighbouring atoms of two dimers in one row (Ge and Ge)"}], "method": {"slab": "The slab has 7 atomic layers, and was built at the bulk's r²SCAN+rVV10 lattice constants. Its lowest two layers are held, as is the underside's ending of H. The top's reconstruction and cover were chosen, and weren't tested against others. For this record DFT relaxed all but the 64 held atoms of the slab's 146 (Ge₁₆Si₉₆PH₃₃), in a periodic cell of 15.37 by 15.37 Å at 90° (2.36 nm²) that is 22.5 Å high.", "dft": "Plane-wave PAW DFT in our DFT code, with a cutoff of 510 eV (around which the plane waves fade out), the single k-point (0.25, 0.25), Gaussian smearing of 0.02 eV and a dipole correction. Structures were converged on r²SCAN+rVV10's own forces, to 0.03 eV/Å unless a doubt says otherwise, by our optimiser, in which a learned potential only chooses the next point. Each energy is then a single point with a search for lower electronic states, magnetic ones included. The values in HSE06-D3(BJ), rev-vdW-DF2 and RPBE are such single points on r²SCAN+rVV10's structures, and not those methods' own minima or saddles. RPBE has no dispersion term, so can put a state that dispersion binds, as it does a large adsorbed molecule, far too high.", "search": "Paths were searched with the potential PET-MAD (PET-MAD-S 1.6, learned from r²SCAN without spin), with D3(BJ) added. From 4 choices of reacting atoms it relaxed 128 poses with the bonds half made, tried to climb from 12 of them to saddles, and drove the bonds from 26 other starts, and found 4 paths, repeats included. The choices were of these sorts: the group's H moves to a surface Ge atom that is bonded to its site; the group's H moves to a surface Ge atom that is three or more bonds from its site. 4 of the lowest paths were then tried in DFT. The record gives one that runs downhill from the gas if there is one, and otherwise the lowest, preferring those without side reactions. Each saddle has a negative curvature in DFT, and was followed down on both sides. A lower path, or another reaction altogether, may exist.", "zero_point_terms": "They are harmonic, from the vibrations of 8 atoms at and around the reacting bonds, with all the others held. Each is for r²SCAN+rVV10's own states, and needn't suit a method whose value is between others. ", "warnings": "The optimiser's points go through the program's interface for dynamics, which can warn of a trajectory's energy whenever the search jumps to an unrelated structure. A real change of electronic state at a given structure shows against its single point, and is then listed as a doubt."}, "known_errors": ["This sort of step missed our check against measurements. Against a barrier that we estimated from the measured lifetime of SiH₃ on Si(001) and an assumed prefactor, with zero-point terms added and the lowest of our mechanisms, r²SCAN+rVV10 was 0.34 eV too low (36% of its size). On the same structures the error was 0.34 eV (37%) in HSE06-D3(BJ), 0.53 eV (56%) in rev-vdW-DF2, 0.40 eV (43%) in RPBE.", "In 94 random steps of this kind, a second search with two to four times the tries found a path more than 0.1 eV lower, or one with no barrier, in 6, where barriers averaged 1.0 eV. Six slower ones hadn't ended, and neither search can find a mechanism that wasn't among its routes.", "On our structures, mostly of non-metals, VASP's single points repeated 133 of r²SCAN+rVV10's barriers to 0.008 eV on average (1% of their mean size), and 159 reaction energies to 0.012 eV (1%). A finer k-mesh moved such values by under 0.01 eV on average (under 1%), and by 0.17 eV at most.", "Energies are electronic ones, extrapolated to no smearing, with no zero-point, thermal or entropy terms and no spin–orbit coupling. They hold for this slab and coverage, and the slab's size wasn't varied for this case."], "doubts": ["Some of these results are doubtful; see the notes after them."], "reacting_bonds": {"site_and_mechanism": "the group's H moves to a surface Ge atom that is bonded to its site", "bonds_to_form": ["H146–Ge16"], "bonds_to_break": ["P145–H146"]}, "outcome": "One saddle was found on the path.", "values": [{"quantity": "barrier, with further reactions", "definition": "The energy of the saddle less that of the path's start. It isn't that of the equation as written, since other bonds have changed too (in the saddle, Ge15–P145 and Si27–P145 parted; in the path's start, Ge15–P145 and Si27–P145 parted).", "eV": {"r²SCAN+rVV10": 1.24, "HSE06-D3(BJ)": 1.44, "rev-vdW-DF2": 1.26, "RPBE": 1.29}, "agreement": "The slab's 3 methods with dispersion span 0.20 eV, or 16% of r²SCAN+rVV10's value.", "zero_point_term_to_add_eV": {"r²SCAN+rVV10": -0.08}}, {"quantity": "reverse barrier, with further reactions", "definition": "The energy of the saddle less that of the path's end. It isn't that of the equation as written, since other bonds have changed too (in the saddle, Ge15–P145 and Si27–P145 parted; in the path's end, Ge15–P145 and Si27–P145 parted).", "eV": {"r²SCAN+rVV10": 0.75, "HSE06-D3(BJ)": 0.76, "rev-vdW-DF2": 0.49, "RPBE": 0.51}, "agreement": "The slab's 3 methods with dispersion span 0.27 eV, or 36% of r²SCAN+rVV10's value.", "zero_point_term_to_add_eV": {"r²SCAN+rVV10": -0.07}}, {"quantity": "reaction energy, with further reactions", "definition": "The energy of the path's end less that of the surface before the step. It's negative where the step releases energy. The product is the minimum in which this path ends, and may not be the lowest. It isn't that of the equation as written, since other bonds have changed too (in the path's end, Ge15–P145 and Si27–P145 parted).", "eV": {"r²SCAN+rVV10": -0.1, "HSE06-D3(BJ)": 0.04, "rev-vdW-DF2": 0.27, "RPBE": 0.18}, "agreement": "The slab's 3 methods with dispersion disagree on the sign, and span 0.37 eV. RPBE, without dispersion, has the opposite sign to r²SCAN+rVV10.", "zero_point_term_to_add_eV": {"r²SCAN+rVV10": 0.01}}, {"quantity": "reaction energy to the lowest product found", "definition": "The same equation's energy, to the lowest product of a separate search over sites and conformers, which a learned potential proposed and DFT relaxed. No path to that product was calculated. This case's series take this value. Its route or site, before it relaxed: the group's H moves to a surface Ge atom that is bonded to its site. In it Ge12 is bonded to H146, Si28, Si24 and Ge11; P145 is bonded to Si27, Ge11 and Ge15; H146 is bonded to Ge12.", "eV": {"r²SCAN+rVV10": -0.89, "HSE06-D3(BJ)": -0.84, "rev-vdW-DF2": -0.67, "RPBE": -0.71}, "agreement": "The slab's 3 methods with dispersion agree on the sign, and span 0.22 eV, or 25% of r²SCAN+rVV10's value. RPBE, without dispersion, has the same sign as r²SCAN+rVV10."}], "notes": ["No rate is given, since the barrier or the vibrations that were calculated don't support one."], "states": {"about": "All of these are r²SCAN+rVV10's, unless a key names another method. An atom's number is its place in the cell, and a bonded neighbour is any atom within about 1.3 times the sum of the covalent radii, which at a saddle can be a mere contact. Energies count from the surface before the step, with any arriving gas far away. An imaginary wavenumber is from DFT's curvature along a direction that the optimiser's model gave, so its size is a lower limit. Stiff vibrations are the harmonic ones above 1300 cm⁻¹, of the atoms around the reacting bonds alone. Bader's charges are left out where their basins were doubtful, and on a slab with covalent bonds between like atoms, where their signs can mislead. Löwdin's are on another scale, and are too positive by the electrons that their orbitals miss, as their mean shows. Atoms' moments are Hirshfeld's. A slab's gap and edges are those of the whole thin slab at its k-points, surface states and underside included, so they aren't the material's own. Those points omit Γ, so they can overstate even the slab's gap, and serve only to compare states. The dipole is the whole cell's, and is positive where its positive end is on top.", "in_order": [{"state": "the surface before the step", "is": "a minimum", "energy_eV": 0.0, "lengths_Å": {"H146–Ge16": 5.24, "P145–H146": 1.43}, "stiff_vibrations_per_cm": [2286], "bonded_neighbours_Å": {"Ge16": "Si32 2.45, Si28 2.46, Ge15 2.53", "P145": "H146 1.43, Si27 2.39, Ge11 2.40, Ge15 2.49", "H146": "P145 1.43"}, "loewdin_charges_e": {"Ge16": -0.14, "P145": 0.13, "H146": 0.05, "mean of all atoms": 0.04}, "gap_eV": {"r²SCAN+rVV10": 0.72, "HSE06-D3(BJ)": 1.09}, "band_edges_from_the_vacuum_eV": {"r²SCAN+rVV10": {"highest_filled": -5.17, "lowest_empty": -4.46}, "HSE06-D3(BJ)": {"highest_filled": -5.3, "lowest_empty": -4.21}}, "dipole_e_Å": -0.12}, {"state": "the path's start", "is": "a minimum", "energy_eV": -0.59, "lengths_Å": {"H146–Ge16": 3.32, "P145–H146": 1.43}, "stiff_vibrations_per_cm": [2332], "bonded_neighbours_Å": {"Ge16": "Si28 2.45, Si32 2.45, Ge15 2.51", "P145": "H146 1.43, Ge12 2.26, Ge11 2.40", "H146": "P145 1.43"}, "loewdin_charges_e": {"Ge16": -0.16, "P145": 0.04, "H146": 0.05, "mean of all atoms": 0.04}, "gap_eV": {"r²SCAN+rVV10": 0.73, "HSE06-D3(BJ)": 1.06}, "dipole_e_Å": -0.05, "other_bonds_since_the_reactants": "Ge12–P145 formed, and Ge11–Ge12, Ge15–P145 and Si27–P145 parted"}, {"state": "the saddle", "is": "a saddle", "energy_eV": 0.65, "lengths_Å": {"H146–Ge16": 1.65, "P145–H146": 2.26}, "angles_deg": {"P145–H146–Ge16": 136}, "imaginary_wavenumber_per_cm": 602, "stiff_vibrations_per_cm": [1421], "bonded_neighbours_Å": {"Ge16": "H146 1.65, Si28 2.38, Si32 2.45, Ge15 2.46", "P145": "Ge12 2.22, Ge11 2.37", "H146": "Ge16 1.65"}, "loewdin_charges_e": {"Ge16": -0.02, "P145": -0.13, "H146": 0.02, "mean of all atoms": 0.04}, "gap_eV": {"r²SCAN+rVV10": 0.49, "HSE06-D3(BJ)": 0.78}, "dipole_e_Å": -0.17, "other_bonds_since_the_reactants": "Ge12–P145 formed, and Ge15–P145 and Si27–P145 parted"}, {"state": "the path's end", "is": "a minimum", "energy_eV": -0.1, "lengths_Å": {"H146–Ge16": 1.53, "P145–H146": 3.9}, "stiff_vibrations_per_cm": [2080], "bonded_neighbours_Å": {"Ge16": "H146 1.53, Si28 2.38, Si32 2.39, Ge15 2.50", "P145": "Ge12 2.25, Ge11 2.26", "H146": "Ge16 1.53"}, "loewdin_charges_e": {"Ge16": 0.08, "P145": -0.09, "H146": 0.0, "mean of all atoms": 0.04}, "moments_muB": {"cell": 0.0, "Ge15": -0.51, "P145": 0.4, "Ge11": 0.12, "Ge12": 0.11}, "gap_eV": {"r²SCAN+rVV10": 0.57, "HSE06-D3(BJ)": 0.9}, "dipole_e_Å": -0.15, "other_bonds_since_the_reactants": "Ge12–P145 formed, and Ge15–P145 and Si27–P145 parted"}]}, "structures": {"about": "Positions in Å of the reacting groups and the atoms that hold them, with the vacuum along +z. The slab is periodic in its plane, so two bonded atoms may be printed a cell apart. The minima and saddles are r²SCAN+rVV10's.", "the path's start": "Ge11 7.86 7.68 15.28; Ge12 10.97 7.69 14.87; Ge15 8.67 11.56 14.64; Ge16 11.05 11.54 15.44; Si28 11.43 9.77 13.80; Si32 11.47 13.32 13.80; P145 9.74 7.53 16.77; H146 9.73 8.93 17.01", "the saddle": "Ge11 8.07 7.81 15.36; Ge12 10.94 7.68 14.92; Ge15 8.47 11.58 14.58; Ge16 10.84 11.35 15.18; Si28 11.43 9.62 13.65; Si32 11.49 13.32 13.88; P145 9.90 8.23 16.80; H146 10.65 10.34 16.48", "the path's end": "Ge11 8.22 7.71 15.04; Ge12 10.96 7.65 14.97; Ge15 8.33 11.58 15.03; Ge16 10.82 11.53 15.07; Si28 11.48 9.64 13.77; Si32 11.46 13.42 13.75; P145 9.65 8.10 16.74; H146 11.41 11.57 16.48"}, "notes_on_the_results": {"doubts": ["As relaxed, the path's start differs from the surface as it was built and described: it has gained 1 Ge–P bond and has lost 1 Ge–P bond.", "As relaxed, the surface differs from the surface as it was built and described: it has gained 1 Si–P bond.", "By the path's start, Ge11–Ge12, Ge15–P145 and Si27–P145 parted too. The equation doesn't show that, and the energies include it.", "A lower electronic state turned up at the path's end, and was relaxed there. The path itself was followed in a higher one.", "The barrier counts from the path's start, in which a bond has already changed, and which lies 0.59 eV below the surface from which the reaction energy counts."]}, "run_times": ["relaxations with the learned potential PET-MAD and D3(BJ) (146 atoms): 61 s on 8 vCPUs (AMD EPYC).", "r²SCAN+rVV10 relaxation in our DFT code, with the learned potential PET-MAD choosing the steps, 7 runs (146 to 148 atoms): 63 to 566 s each on 16 vCPUs (AMD EPYC, Intel Xeon).", "r²SCAN+rVV10 single point in our DFT code, with a search for lower electronic states, 9 runs (146 atoms): 90 to 583 s each on 16 vCPUs (AMD EPYC, Intel Xeon).", "search for the step's paths with the learned potential PET-MAD and D3(BJ) (146 atoms): 9,010 s on 16 vCPUs (AMD EPYC).", "r²SCAN+rVV10 search for saddles and their ends in our DFT code, with the learned potential PET-MAD choosing the steps (146 atoms): 1,696 s on 16 vCPUs (AMD EPYC).", "rev-vdW-DF2 single point in our DFT code, with a search for lower electronic states, 2 runs (146 atoms): 72 to 78 s each on 16 vCPUs (AMD EPYC).", "RPBE single point in our DFT code, with a search for lower electronic states, 2 runs (146 atoms): 65 to 75 s each on 16 vCPUs (AMD EPYC).", "HSE06-D3(BJ) single point in our DFT code, with a search for lower electronic states (146 atoms): 19 s on one H200.", "rev-vdW-DF2 single points on 3 structures in our DFT code, with a search for lower electronic states (146 atoms): 269 s on 16 vCPUs (AMD EPYC).", "RPBE single points on 3 structures in our DFT code, with a search for lower electronic states (146 atoms): 448 s on 16 vCPUs (Intel Xeon).", "HSE06-D3(BJ) single points on 3 structures in our DFT code, with a search for lower electronic states (146 atoms): 59 s on one H200.", "r²SCAN+rVV10 force constants by finite differences in our DFT code, 4 runs (146 atoms): 564 to 3,063 s each on 16 vCPUs (AMD EPYC).", "search for the lowest product with the learned potential PET-MAD and D3(BJ) (146 atoms): 347 s on 16 vCPUs (AMD EPYC).", "HSE06-D3(BJ) single point in our DFT code, with a search for lower electronic states (146 atoms): 2,348 s on 16 vCPUs (Intel Xeon)."]}